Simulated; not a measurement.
{"series": "Core levels of the products of the adsorption of HCOOH on monoclinic ZrO₂(-111)", "what_changes": "how the surface is ended", "about": "These values are gathered from the members' own records, and the series may have further members that aren't given here. A pair of members is compared in the methods that have both. The methods disagree on it if two put it in opposite orders, each by more than any stated margin, and it's otherwise too close to tell if one is within that margin. Signs are counted likewise. A percentage is null where the mean size is within the margin. Agreement between methods doesn't show that they're right.", "quantities": [{"quantity": "O 1s binding energy from the clean face's vacuum level, in eV", "methods_and_checks": ["Plane-wave PAW DFT in VASP 6.6.1, as the difference of total energies with and without a core hole, corrected on a surface for the hole's periodic images. Each functional takes the same structure, which r²SCAN+rVV10 in our DFT code relaxed, mostly from a learned potential's proposal. Each element's binding energies are tied to one measured line, so the functionals' agreement on their size shows little, and it's their changes between members that test them. The runs have a frozen core, and on our test molecules r²SCAN's 2p shifts of Al, Si, P and S were on average 6 to 7% larger than all-electron PySCF's, by up to 0.6 eV, and some metals' were off by as large a share or more. A small shift whose initial- and final-state parts nearly cancel can be off by a larger one. A member with unlike atoms of an element gives the sort that its note names. Unless the quantity names an element, that atom can be of another element from one member to the next, as the one that binds comes first. Outside metals each face has its own zero, its vacuum level, so a change of binding energy between faces includes that of their potentials, and spectra wouldn't show it as it stands. Members can differ in their site and coverage, and their own records have the known errors."], "members": [{"member": "bare monoclinic ZrO₂(-111)", "note": "1s of O in CHO2, bonded to C, and to Zr of the surface; its sort is unchecked against measurements", "r²SCAN": 537.44, "HSE06": 537.43, "PBEsol": 537.48}, {"member": "hydroxylated monoclinic ZrO₂(-111), with 4.5 bridging OH per nm²", "note": "1s of O in CHO2, bonded to C, and to Zr of the surface; its sort is unchecked against measurements", "r²SCAN": 537.13, "HSE06": 537.12, "PBEsol": 537.17}], "agreement": {"margin": 0.1, "all methods": {"on_each_member's_sign": {"agree": 2, "disagree": 0}, "on_each_pair's_order": {"agree": 1, "disagree": 0}}, "HSE06 against r²SCAN": {"on_each_member's_sign": {"agree": 2, "disagree": 0}, "on_each_pair's_order": {"agree": 1, "disagree": 0}, "mean_difference": -0.01, "mean_absolute_difference_as_percent_of_the_mean_size": 0.0, "mean_absolute_difference_in_changes_between_members_as_percent_of_their_mean_size": 0.0}, "PBEsol against r²SCAN": {"on_each_member's_sign": {"agree": 2, "disagree": 0}, "on_each_pair's_order": {"agree": 1, "disagree": 0}, "mean_difference": 0.04, "mean_absolute_difference_as_percent_of_the_mean_size": 0.0, "mean_absolute_difference_in_changes_between_members_as_percent_of_their_mean_size": 0.0}}}, {"quantity": "shift from free HCOOH's O bonded to C, in eV", "methods_and_checks": ["Plane-wave PAW DFT in VASP 6.6.1, as the difference of total energies with and without a core hole, corrected on a surface for the hole's periodic images. Each functional takes the same structure, which r²SCAN+rVV10 in our DFT code relaxed, mostly from a learned potential's proposal. Each element's binding energies are tied to one measured line, so the functionals' agreement on their size shows little, and it's their changes between members that test them. The runs have a frozen core, and on our test molecules r²SCAN's 2p shifts of Al, Si, P and S were on average 6 to 7% larger than all-electron PySCF's, by up to 0.6 eV, and some metals' were off by as large a share or more. A small shift whose initial- and final-state parts nearly cancel can be off by a larger one. A member with unlike atoms of an element gives the sort that its note names. Unless the quantity names an element, that atom can be of another element from one member to the next, as the one that binds comes first. Outside metals each face has its own zero, its vacuum level, so a change of binding energy between faces includes that of their potentials, and spectra wouldn't show it as it stands. Members can differ in their site and coverage, and their own records have the known errors."], "members": [{"member": "bare monoclinic ZrO₂(-111)", "note": "1s of O in CHO2, bonded to C, and to Zr of the surface; counted from free HCOOH's O bonded to C; its sort is unchecked against measurements", "r²SCAN": -1.44, "HSE06": -1.44, "PBEsol": -1.48}, {"member": "hydroxylated monoclinic ZrO₂(-111), with 4.5 bridging OH per nm²", "note": "1s of O in CHO2, bonded to C, and to Zr of the surface; counted from free HCOOH's O bonded to C; its sort is unchecked against measurements", "r²SCAN": -1.75, "HSE06": -1.75, "PBEsol": -1.79}], "agreement": {"margin": 0.1, "all methods": {"on_each_member's_sign": {"agree": 2, "disagree": 0}, "on_each_pair's_order": {"agree": 1, "disagree": 0}}, "HSE06 against r²SCAN": {"on_each_member's_sign": {"agree": 2, "disagree": 0}, "on_each_pair's_order": {"agree": 1, "disagree": 0}, "mean_difference": 0.0, "mean_absolute_difference_as_percent_of_the_mean_size": 0.0, "mean_absolute_difference_in_changes_between_members_as_percent_of_their_mean_size": 0.0}, "PBEsol against r²SCAN": {"on_each_member's_sign": {"agree": 2, "disagree": 0}, "on_each_pair's_order": {"agree": 1, "disagree": 0}, "mean_difference": -0.04, "mean_absolute_difference_as_percent_of_the_mean_size": 2.5, "mean_absolute_difference_in_changes_between_members_as_percent_of_their_mean_size": 0.0}}}, {"quantity": "C 1s binding energy from the clean face's vacuum level, in eV", "methods_and_checks": ["Plane-wave PAW DFT in VASP 6.6.1, as the difference of total energies with and without a core hole, corrected on a surface for the hole's periodic images. Each functional takes the same structure, which r²SCAN+rVV10 in our DFT code relaxed, mostly from a learned potential's proposal. Each element's binding energies are tied to one measured line, so the functionals' agreement on their size shows little, and it's their changes between members that test them. The runs have a frozen core, and on our test molecules r²SCAN's 2p shifts of Al, Si, P and S were on average 6 to 7% larger than all-electron PySCF's, by up to 0.6 eV, and some metals' were off by as large a share or more. A small shift whose initial- and final-state parts nearly cancel can be off by a larger one. A member with unlike atoms of an element gives the sort that its note names. Unless the quantity names an element, that atom can be of another element from one member to the next, as the one that binds comes first. Outside metals each face has its own zero, its vacuum level, so a change of binding energy between faces includes that of their potentials, and spectra wouldn't show it as it stands. Members can differ in their site and coverage, and their own records have the known errors."], "members": [{"member": "bare monoclinic ZrO₂(-111)", "note": "1s of C in CHO2, bonded to H and 2 O; its own record has a doubt; its sort is unchecked against measurements. Its energy was slow to settle, probably as electrons drifted into a level that the hole pulls down, so every functional's value may include some or all of that transfer.", "r²SCAN": 293.95, "HSE06": 294.27, "PBEsol": 293.73}, {"member": "hydroxylated monoclinic ZrO₂(-111), with 4.5 bridging OH per nm²", "note": "1s of C in CHO2, bonded to H and 2 O; its own record has a doubt; its sort is unchecked against measurements. Its energy was slow to settle, probably as electrons drifted into a level that the hole pulls down, so every functional's value may include some or all of that transfer.", "r²SCAN": 293.58, "HSE06": 293.93, "PBEsol": 293.35}], "agreement": {"margin": 0.1, "all methods": {"on_each_member's_sign": {"agree": 2, "disagree": 0}, "on_each_pair's_order": {"agree": 1, "disagree": 0}}, "HSE06 against r²SCAN": {"on_each_member's_sign": {"agree": 2, "disagree": 0}, "on_each_pair's_order": {"agree": 1, "disagree": 0}, "mean_difference": 0.335, "mean_absolute_difference_as_percent_of_the_mean_size": 0.1, "mean_absolute_difference_in_changes_between_members_as_percent_of_their_mean_size": 8.1}, "PBEsol against r²SCAN": {"on_each_member's_sign": {"agree": 2, "disagree": 0}, "on_each_pair's_order": {"agree": 1, "disagree": 0}, "mean_difference": -0.225, "mean_absolute_difference_as_percent_of_the_mean_size": 0.1, "mean_absolute_difference_in_changes_between_members_as_percent_of_their_mean_size": 2.7}}}, {"quantity": "shift from free HCOOH's C bonded to H and 2 O, in eV", "methods_and_checks": ["Plane-wave PAW DFT in VASP 6.6.1, as the difference of total energies with and without a core hole, corrected on a surface for the hole's periodic images. Each functional takes the same structure, which r²SCAN+rVV10 in our DFT code relaxed, mostly from a learned potential's proposal. Each element's binding energies are tied to one measured line, so the functionals' agreement on their size shows little, and it's their changes between members that test them. The runs have a frozen core, and on our test molecules r²SCAN's 2p shifts of Al, Si, P and S were on average 6 to 7% larger than all-electron PySCF's, by up to 0.6 eV, and some metals' were off by as large a share or more. A small shift whose initial- and final-state parts nearly cancel can be off by a larger one. A member with unlike atoms of an element gives the sort that its note names. Unless the quantity names an element, that atom can be of another element from one member to the next, as the one that binds comes first. Outside metals each face has its own zero, its vacuum level, so a change of binding energy between faces includes that of their potentials, and spectra wouldn't show it as it stands. Members can differ in their site and coverage, and their own records have the known errors."], "members": [{"member": "bare monoclinic ZrO₂(-111)", "note": "1s of C in CHO2, bonded to H and 2 O; counted from free HCOOH's C bonded to H and 2 O; its own record has a doubt; its sort is unchecked against measurements. Its energy was slow to settle, probably as electrons drifted into a level that the hole pulls down, so every functional's value may include some or all of that transfer.", "r²SCAN": -1.78, "HSE06": -1.64, "PBEsol": -1.86}, {"member": "hydroxylated monoclinic ZrO₂(-111), with 4.5 bridging OH per nm²", "note": "1s of C in CHO2, bonded to H and 2 O; counted from free HCOOH's C bonded to H and 2 O; its own record has a doubt; its sort is unchecked against measurements. Its energy was slow to settle, probably as electrons drifted into a level that the hole pulls down, so every functional's value may include some or all of that transfer.", "r²SCAN": -2.15, "HSE06": -1.98, "PBEsol": -2.24}], "agreement": {"margin": 0.1, "all methods": {"on_each_member's_sign": {"agree": 2, "disagree": 0}, "on_each_pair's_order": {"agree": 1, "disagree": 0}}, "HSE06 against r²SCAN": {"on_each_member's_sign": {"agree": 2, "disagree": 0}, "on_each_pair's_order": {"agree": 1, "disagree": 0}, "mean_difference": 0.155, "mean_absolute_difference_as_percent_of_the_mean_size": 7.9, "mean_absolute_difference_in_changes_between_members_as_percent_of_their_mean_size": 8.1}, "PBEsol against r²SCAN": {"on_each_member's_sign": {"agree": 2, "disagree": 0}, "on_each_pair's_order": {"agree": 1, "disagree": 0}, "mean_difference": -0.085, "mean_absolute_difference_as_percent_of_the_mean_size": 4.3, "mean_absolute_difference_in_changes_between_members_as_percent_of_their_mean_size": 2.7}}}, {"quantity": "shift from the substrate's own line, of a surface atom that the species has changed, in eV", "methods_and_checks": ["Plane-wave PAW DFT in VASP 6.6.1, as the difference of total energies with and without a core hole, corrected on a surface for the hole's periodic images. Each functional takes the same structure, which r²SCAN+rVV10 in our DFT code relaxed, mostly from a learned potential's proposal. Each element's binding energies are tied to one measured line, so the functionals' agreement on their size shows little, and it's their changes between members that test them. The runs have a frozen core, and on our test molecules r²SCAN's 2p shifts of Al, Si, P and S were on average 6 to 7% larger than all-electron PySCF's, by up to 0.6 eV, and some metals' were off by as large a share or more. A small shift whose initial- and final-state parts nearly cancel can be off by a larger one. A member with unlike atoms of an element gives the sort that its note names. Unless the quantity names an element, that atom can be of another element from one member to the next, as the one that binds comes first. Outside metals each face has its own zero, its vacuum level, so a change of binding energy between faces includes that of their potentials, and spectra wouldn't show it as it stands. Members can differ in their site and coverage, and their own records have the known errors."], "members": [{"member": "bare monoclinic ZrO₂(-111)", "note": "3d5/2 of surface Zr bonded to 6 O, and to O of the species; its sort is unchecked against measurements", "r²SCAN": 0.08, "HSE06": 0.09, "PBEsol": 0.07}, {"member": "hydroxylated monoclinic ZrO₂(-111), with 4.5 bridging OH per nm²", "note": "3d5/2 of surface Zr bonded to 6 O, and to O of the species; its sort is unchecked against measurements", "r²SCAN": 0.13, "HSE06": 0.14, "PBEsol": 0.13}], "agreement": {"margin": 0.1, "all methods": {"on_each_member's_sign": {"agree": 1, "disagree": 0, "too_close_to_tell": 1}, "on_each_pair's_order": {"agree": 0, "disagree": 0, "too_close_to_tell": 1}}, "HSE06 against r²SCAN": {"on_each_member's_sign": {"agree": 1, "disagree": 0, "too_close_to_tell": 1}, "on_each_pair's_order": {"agree": 0, "disagree": 0, "too_close_to_tell": 1}, "mean_difference": 0.01, "mean_absolute_difference_as_percent_of_the_mean_size": 9.5, "mean_absolute_difference_in_changes_between_members_as_percent_of_their_mean_size": null}, "PBEsol against r²SCAN": {"on_each_member's_sign": {"agree": 1, "disagree": 0, "too_close_to_tell": 1}, "on_each_pair's_order": {"agree": 0, "disagree": 0, "too_close_to_tell": 1}, "mean_difference": -0.005, "mean_absolute_difference_as_percent_of_the_mean_size": 4.8, "mean_absolute_difference_in_changes_between_members_as_percent_of_their_mean_size": null}}}]}